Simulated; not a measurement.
{"formula": "CaBi2PdO6", "space_group": "R3", "property": "Seebeck coefficient against doping and temperature", "of": {"carriers": "holes"}, "method": {"name": "Boltzmann equation at a constant relaxation time, on r²SCAN's bands with spin–orbit coupling", "program": "The DFT code and BoltzTraP2 26.3.1", "known_error": "In our only tests with gaps over 1 eV in r²SCAN, on three oxides and TiCoSb, whose gaps reach 2.2 eV, it fell short of all 14 measured coefficients, typically by a third."}, "notes": ["BoltzTraP2 interpolated the bands from 163 k-points that symmetry leaves distinct, and misses further points near the edges by about 1 meV.", "Each mass is that of one parabolic band with as many holes and the same conductivity or Seebeck coefficient. Those are of the holes alone, and count the undoped crystal's own among them.", "The values without an axis are for grains of all orientations side by side.", "While one sign of carrier conducts, the coefficient depends on how the relaxation time changes with energy, and not on its length. The second set of values has scattering in proportion to the density of states, which in doped crystals missed measurements by more, nearly always falling short, and sometimes had the wrong sign.", "Doping only moves the Fermi level in the static crystal's bands, which is crude at 10²¹ per cm³. Phonon drag and polarons are left out, and whether the crystal can be so doped or so heated isn't calculated.", "The remaining notes are on the crystal's structure and ground state.", "In our tests on compounds of Rh, Ir, Pd, Pt or Au with oxygen or a halogen, the gap in r²SCAN was typically 30 to 50% narrower than HSE06's, which may itself be too wide."], "caution": "Some of these results are doubtful; see the notes after them.", "structure": {"cell": {"a": 5.8, "c": 14.47}, "sites": [["Ca", "3a", 0, 0, 0], ["Bi", "3a", 0, 0, 0.2189], ["Bi", "3a", 0, 0, 0.7254], ["Pd", "3a", 0, 0, 0.5151], ["O", "9b", 0.0062, 0.4121, 0.7779], ["O", "9b", 0.0457, 0.7636, 0.602]], "relaxed_in": "r²SCAN", "starting_structure": "a calculated one from the Alexandria database"}, "values": {"net_doping_per_cm3": [1e+18, 1e+19, 1e+20, 1e+21], "seebeck_coefficient_microvolt_per_K": {"300 K": [592, 394, 209, 96], "600 K": [725, 527, 333, 164], "900 K": [633, 592, 397, 210]}, "seebeck_coefficient_with_scattering_by_density_of_states_microvolt_per_K": {"300 K": [521, 324, 138, -8], "600 K": [630, 432, 236, 61], "900 K": [528, 502, 307, 122]}, "seebeck_coefficient_by_axis_microvolt_per_K": {"a": {"300 K": [594, 397, 212, 105], "600 K": [735, 537, 343, 176], "900 K": [612, 605, 410, 223]}, "c": {"300 K": [588, 391, 206, 86], "600 K": [712, 514, 320, 148], "900 K": [662, 575, 379, 191]}}, "conductivity_over_relaxation_time_1e18_per_ohm_m_s": {"300 K": [0.012, 0.12, 1.1, 7.7], "600 K": [0.0074, 0.073, 0.71, 5.6], "900 K": [0.0055, 0.049, 0.48, 4.2]}, "conductivity_over_relaxation_time_by_axis_1e18_per_ohm_m_s": {"a": {"300 K": [0.0094, 0.094, 0.89, 6.2], "600 K": [0.006, 0.06, 0.58, 4.8], "900 K": [0.0049, 0.042, 0.42, 3.7]}, "c": {"300 K": [0.018, 0.18, 1.7, 11], "600 K": [0.01, 0.1, 0.97, 7.3], "900 K": [0.0069, 0.063, 0.61, 5.2]}}, "undoped_seebeck_coefficient_microvolt_per_K": {"600 K": -563, "900 K": -453}, "undoped_seebeck_coefficient_with_scattering_by_density_of_states_microvolt_per_K": {"600 K": -558, "900 K": -485}, "undoped_seebeck_coefficient_by_axis_microvolt_per_K": {"a": {"600 K": -690, "900 K": -514}, "c": {"600 K": -311, "900 K": -324}}, "undoped_conductivity_over_relaxation_time_1e18_per_ohm_m_s": {"600 K": 3e-05, "900 K": 0.0036}, "undoped_conductivity_over_relaxation_time_by_axis_1e18_per_ohm_m_s": {"a": {"600 K": 3e-05, "900 K": 0.0037}, "c": {"600 K": 3e-05, "900 K": 0.0035}}, "undoped_carriers_of_each_sign_per_cm3": {"600 K": 1100000000000000.0, "900 K": 1.8e+17}, "fermi_level_below_the_valence_band_top_eV": {"300 K": [-0.11, -0.05, 0.01, 0.12], "600 K": [-0.31, -0.19, -0.07, 0.07], "900 K": [-0.53, -0.36, -0.18, 0.01]}, "conductivity_mass_in_electron_masses": {"300 K": [2.3, 2.3, 2.5, 3.7], "600 K": [3.8, 3.8, 4.0, 5.0], "900 K": [5.7, 5.7, 5.8, 6.7]}, "seebeck_mass_in_electron_masses": {"300 K": [2.1, 2.1, 2.2, 3.4], "600 K": [3.0, 3.0, 3.1, 3.5], "900 K": [3.4, 3.4, 3.4, 3.5]}, "highest_power_factor_over_relaxation_time_1e10_W_per_m_K2_s": {"300 K": 7.1, "600 K": 15, "900 K": 19}, "doping_at_that_power_factor_per_cm3": {"300 K": 1e+21, "600 K": 1e+21, "900 K": 1e+21}, "seebeck_coefficient_at_that_power_factor_microvolt_per_K": {"300 K": 96, "600 K": 164, "900 K": 210}, "with_a_coefficient_of_at_least_100_microvolt_per_K": {"highest_power_factor_over_relaxation_time_1e10_W_per_m_K2_s": {"300 K": 6.9}, "doping_at_that_power_factor_per_cm3": {"300 K": 8e+20}, "seebeck_coefficient_at_that_power_factor_microvolt_per_K": {"300 K": 101}}, "gap_of_these_bands_eV": 1.3}, "ground_state": {"method": "r²SCAN", "program": "dft", "energy_above_hull_meV_per_atom": 58, "magnetic_order": "none"}, "notes_on_the_results": {"notes": ["The undoped crystal's own electrons and holes change the coefficient by 10 μV/K or more up to 10¹⁸ per cm³ at 900 K, and the second set's often at heavier doping and lower temperature too. Those values hang on the gap, and on giving electrons and holes the same relaxation time. r²SCAN usually makes a gap too narrow. HSE06 gives these bands a gap of 2.23 eV.", "The bands have a gap of 1.30 eV, against a gap of 1.37 eV without spin–orbit coupling.", "Within 0.3 eV of their top, the valence bands have maxima at the zone-boundary point k = (0, 0, 1.5) (one valley). Here k is in the reciprocal axes of the conventional cell. Valleys with a barrier of under 15 meV between them count as one.", "The undoped values hang on the gap, and the coefficient above all on the assumption that electrons and holes have the same relaxation time. At 600 K they hold only for a perfect crystal, since a real one's defects can outnumber so few carriers. At 600 K the coefficient can be tens of μV/K off, since the sums count no state over 18 kT from the Fermi level. At 300 K the gap is too wide for the sums to give them.", "The highest power factor is sought among the dopings of 10¹⁷ to 10²¹ per cm³ that give the coefficient the carriers' own sign, and leave the Fermi level within 0.5 eV of the gap. At 300, 600 and 900 K it is still rising at one of those limits. At 300 K its coefficient is under 100 μV/K in size, so the carriers' own conduction of heat would leave a poor thermoelectric."]}, "run_times": {"this_property": ["r²SCAN+SOC single point with band energies, 2 runs (10 atoms, 4×4×4 k-mesh): 20 s (bands at 56 k-points) and 33 s (bands at 140 k-points) on 16 vCPUs (Intel Xeon).", "r²SCAN+SOC single point with band energies (10 atoms, 4×4×4 k-mesh, bands at 7 k-points): 20 s on 4 vCPUs (Intel Xeon).", "BoltzTraP2, band interpolation and Boltzmann transport (10 atoms, 12 bands, 163 irreducible k-points): 9 s on 4 vCPUs (AMD EPYC).", "BoltzTraP2, band interpolation and search for valleys (10 atoms, 12 bands, 163 irreducible k-points): 4 s on 4 vCPUs (AMD EPYC).", "Together these used 16 vCPU-minutes."]}}